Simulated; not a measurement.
{"material": "amorphous Si₅₇Ta₄₃ oxynitride with 11% N", "family": "silicate, aluminate and oxynitride glasses", "design": {"Al": 0, "Mg": 0, "Sr": 0, "La": 0, "Y": 0, "Sc": 0, "Ta": 43, "Ti": 0, "nitrogen": 11}, "nominal_atomic_percent": {"Si": 18.39, "Ta": 13.87, "O": 60.29, "N": 7.45}, "method": "A learned potential (a NEP fitted to r²SCAN) cooled 16 melts of about 403 atoms from 3760 K at 7 K/ps in LAMMPS. Anions were kept from pairing in the melts, and any percentage of N in the name is of the anions. The densities and neighbours are the potential's, at 300 K, over the 16 that stayed amorphous. The mean coordination counts the anions around a cation, which lie within 2.1 Å of Si and 2.6 Å of Ta, or 0.1 Å more for nitrogen. The neighbours are counted in the same way. The rest are means over small cells, which the potential quenched faster. r²SCAN in the DFT code relaxed the atoms without spin, in a cell whose volume the potential had set, and HSE06 was run on the result. A gap lies between a cell's highest filled and lowest empty levels at Γ, so tail and defect states count. The formation energy is from the elements' crystals and O₂ and N₂ molecules, with no correction. The quench is many orders of magnitude faster than any real melt's, and the glass has no hydrogen or pores, so a deposited film may be denser or lighter. This composition may crystallise, unmix or lose nitrogen when it is really melted.", "check_against_measurements": {"summary": "This method's density was compared with 56 measurements on bulk silicate, aluminate and oxynitride glasses, of which 23 were new after the potential's last refit. It was 4% low on average and 11% low at worst, in the only glass with Ta, and a change between two glasses was off by 3.7% (root mean square). Only one glass had Ti, and every one with nitrogen also had Mg, Sr, Sc, Y or La. The number density is the same quantity over the known mean mass, so it has the same errors. No deposited film was compared, and nor was any gap, formation energy or coordination number.", "properties": {"density": {"bar": "met", "least_change_taken_as_resolved": "8%"}, "number density": {"bar": "met", "least_change_taken_as_resolved": "8%"}}}, "density_g_per_cm3": {"mean": 4.41, "standard_error": 0.022}, "atoms_per_nm3": {"mean": 64.826, "standard_error": 0.333}, "mean_coordination": {"mean": 4.481, "standard_error": 0.009}, "formation_energy_ev_per_atom": {"mean": -2.67, "standard_error": 0.01}, "r2scan_gap_ev": {"mean": 3.038, "standard_error": 0.172}, "hse06_gap_ev": {"mean": 3.972, "standard_error": 0.177}, "each_glass_density_g_per_cm3": [4.38, 4.383, 4.357, 4.425, 4.358, 4.212, 4.388, 4.498, 4.506, 4.47, 4.38, 4.487, 4.33, 4.57, 4.456, 4.356], "neighbours": {"Si": {"O": {"number": 3.549, "distance_angstrom": 1.629}, "N": {"number": 0.452, "distance_angstrom": 1.717}}, "Ta": {"O": {"number": 4.26, "distance_angstrom": 1.964}, "N": {"number": 0.858, "distance_angstrom": 2.003}}}, "small_cells": {"asked": 6, "relaxed": 6, "with_hse06": 6, "whose_relaxation_ended_early": 0, "with_crystalline_order": 0}, "run_times": ["a learned potential's quench at 7 K/ps in LAMMPS, 4 melts to a run, 4 runs (403 atoms): 3,214 to 3,828 s each on 4 vCPUs (AMD EPYC).", "a learned potential's quench of 6 small cells in LAMMPS (84 atoms): 272 s on 4 vCPUs (AMD EPYC).", "r²SCAN relaxation, 6 runs (77 to 84 atoms): 51 to 105 s each on 16 vCPUs (Intel Xeon).", "r²SCAN single point, 6 runs (77 to 84 atoms): 8 to 19 s each on 16 vCPUs (Intel Xeon).", "HSE06 single point, 6 runs (77 to 84 atoms): 23 to 43 s each on 16 vCPUs (Intel Xeon)."]}